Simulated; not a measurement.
{"formula": "GaNbO4", "space_group": "C2/m", "property": "barrier to an ion's migration", "of": {"ion": "Ga", "charge": 3, "mechanism": "vacancy", "path": "the easiest that leads in all three directions"}, "method": {"name": "r²SCAN in a supercell, on paths from nudged elastic bands in the learned potential PET-MAD", "program": "The DFT code, with UPET 0.3.1 and ASE 3.30 for the paths"}, "notes": ["The barrier is the least energy, above the lowest form of one isolated vacancy, at which the hops that were found join into one network in three directions. The energy to make the vacancy, its binding to other defects, and zero-point motion are left out.", "The potential's own values and the size corrections come from structures that the learned potential PET-MAD relaxed and DFT didn't. The potential was trained on r²SCAN, and has no notion of charge.", "Each energy has its own size correction, for the strain between the defect and its periodic copies, which the potential finds in a cell of 288 atoms. By a sum over point charges, the charge's interaction with its copies makes the barrier too high by about 4.4 eV divided by the static permittivity, which wasn't calculated.", "The limiting hop is that of DFT's path, and needn't be the one that sets the potential's own barrier.", "Fixed settings of the search for hops, unless a run says otherwise: BFGS relaxes the defect's forms to 0.015 eV/Å or for 150 steps, whichever comes first. A band starts with 5 to 9 images between its ends, and has springs of 1 eV/Å² and the improved tangent. FIRE moves it to 0.3 eV/Å or for 25 steps, and then, with its top image climbing and looser limits for the others, to 0.04 eV/Å or for 80 steps. A band that passes a resting place is split there. A top image that hasn't settled is then moved on its own, by BFGS. A hop is given up if its ends relax to other places, if over 0.12 eV/Å is left on its top image, or if an atom jumps over 2.2 Å between images. In a larger cell BFGS relaxes each form and saddle to 0.01 eV/Å or for 110 steps, with a saddle kept from moving along its band. Any band still running 120 minutes into the search is stopped, and so is any relaxation at 180 minutes.", "Fixed settings of DFT's correction of a hop: it takes up to 10 quasi-Newton steps, which start from the potential's force constants and move no atom over 0.2 Å. They end once the next is predicted to change the energy by under 0.02 eV, or 0.06 after the last that is allowed, and that change is added. A saddle whose first forces reach 0.15 eV/Å (rms) is also tested by a step off it, if any step is left.", "The remaining notes are on the crystal's structure and ground state.", "In a wide-gap oxide of Ti, V, Nb, Ta, Mo or W, the gap in r²SCAN is typically 0 to 15% below the measured edge of absorption, by our tests."], "caution": "Some of these results are doubtful; see the notes after them.", "values": {"barrier_in_all_three_directions_eV": 3.76, "hops_calculated_in_DFT": [{"between": "two Ga sites", "length_Å": 5.12, "saddle_above_the_lowest_form_eV": 3.27}, {"between": "two Ga sites", "length_Å": 5.4, "direction": "in the ac plane", "saddle_above_the_lowest_form_eV": 3.76}], "neighbours_of_the_moving_ion": {"at_the_limiting_saddle": "4 O at 1.79 to 2.03 Å", "nearest_other_atom_there": "Nb at 2.73 Å", "nearest_O_there_had_they_not_moved": "1.69 to 2.31 Å", "nearest_O_when_it_is_on_its_lattice_site": "6 at 1.89 to 2.10 Å"}, "size_correction_in_the_barrier_eV": 0.01, "by_the_learned_potential_alone": {"barrier_in_all_three_directions_eV": 3.36, "energies_along_the_limiting_hop_without_size_correction_eV": [0.0, 0.32, 1.93, 2.7, 3.08, 3.34, 3.04, 2.67, 1.8, 0.28, 0.0], "limiting_hop_bows_by_Å": 0.2}}, "structure": {"cell": {"a": 12.491, "b": 3.795, "c": 6.622, "beta": 107.9}, "sites": [["Ga", "4i", 0.1976, 0, 0.316], ["Nb", "4i", 0.1035, 0, 0.7323], ["O", "4i", 0.0543, 0, 0.3649], ["O", "4i", 0.1379, 0, 0.0162], ["O", "4i", 0.259, 0, 0.6454], ["O", "4i", 0.3621, 0, 0.2979]], "relaxed_in": "r²SCAN", "starting_structure": "a measured one from the Crystallography Open Database"}, "ground_state": {"method": "r²SCAN", "program": "dft", "energy_above_hull_meV_per_atom": 0, "magnetic_order": "none"}, "notes_on_the_results": {"notes": ["The supercell has 72 atoms and repeats every 9.5 Å, with the crystal's lattice held. The vacancy is made by removing Ga³⁺, against a uniform background charge, so no polaron goes with it. A real vacancy may take a lower charge than that.", "The path also needs 1 other kind of hop, with a lower saddle, which this calculation left to the potential.", "On the potential's vacancy and saddle, r²SCAN found forces of 0.39 eV/Å (rms). Relaxing them in r²SCAN moved atoms by up to 0.08 Å. That took 2 steps for the vacancy and 2 steps for the saddle.", "The easiest path, which crosses the crystal along b, takes 1.56 eV, by a calculation that rests partly on structures which only the potential relaxed.", "The potential's own barrier is rough, as any over 3 eV is, since a potential learns few cells that are so squeezed.", "In the supercell the potential has 1.45 eV for the saddle that limits its own easiest path, and on the same structures, with no atom moved, a second potential, PET-OMat, has 1.55 eV.", "The search follows a limited number of forms and hops, and can miss a lower path. Of 5 candidate hops, 4 were followed to a saddle.", "The remaining notes are on the crystal's structure and ground state.", "The crystal's relaxation began in space group C2 with 12 atoms in the primitive cell, and ended within 0.03 Å of the higher symmetry of space group C2/m."]}, "run_times": {"this_property": ["The learned potential PET-MAD, relaxations and nudged elastic bands for a vacancy's hops (71 atoms, at least 4 paths, minima and saddles relaxed again with 287 atoms): 13 min on 16 vCPUs (AMD EPYC).", "The learned potential PET-MAD, finite-difference Hessian to precondition DFT's steps, 3 runs (71 atoms): 49 to 69 s each on 4 vCPUs (Intel Xeon), summing to 2.8 min.", "r²SCAN single point, 10 runs (71 atoms, 1 k-point, charged cell): 29 to 98 s each on 4 vCPUs, summing to 12 min.", "Together these used 4.5 vCPU-hours."]}}